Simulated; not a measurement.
{"formula": "CaPtSb", "space_group": "P-6m2", "property": "orbital make-up of the electronic states", "method": {"name": "r²SCAN, with Löwdin's projections of the states", "program": "our DFT code", "known_error": "In our tests on 61 crystals, our DFT code and VASP agreed within 0.05 eV on a centre and 1 point on a share nine times in ten, but another choice of orbitals often changes a share by 10 to 60% of itself, and typically moves a centre by 0.1 eV, or by 0.3 for an early metal's d and 0.7 for a metal's p."}, "notes": ["Our DFT code projects the states on free atoms' orbitals, made orthogonal by Löwdin's method, and our own script averages over energy, so counts and shares are approximate.", "A shell's centre is the mean energy of the middle 80% of its filled states, over all its element's atoms, and its marks are the means around their 10% and 90% points. Its count includes its share of the bonds, so a formally empty shell has one too.", "Energies are from the Fermi level, and states are counted down to −12 eV, or −17 for Sb 5s and Sb 5p. A shell may have gaps between its marks, so its centre is a mean and needn't be a level. Weight in a distant band can pull a mark far out, and the centre too.", "Densities of states are of both spins, and are converged to about 5%, except beside narrow peaks and in dips. Those at the Fermi level are averaged over about 0.1 eV, so beside a steep edge they take in its tail.", "The rest of the states lies in shells that aren't named, such as most elements' outer s, or in no orbital, as between the atoms. Most metals' empty p shells aren't projected on, so their neighbours' counts and shares take in part of that weight.", "The empty d shell of Ca is projected on for the shares, and not for the counts.", "The d shell of Ca is wide enough to take in part of the neighbours' states, so its weight at the Fermi level can be too high.", "These states are calculated without spin–orbit coupling, which would split Pt 5d and Sb 5p."], "caution": "The crystal's structure or ground state is in some doubt; see the notes after the results.", "values": {"filled_shells": {"Pt 5d": {"electrons_per_atom": 9.3, "centre_eV": -3.09, "lower_mark_eV": -4.7, "upper_mark_eV": -1.5}, "Sb 5s": {"electrons_per_atom": 1.7, "centre_eV": -9.86, "lower_mark_eV": -10.7, "upper_mark_eV": -4.7}, "Sb 5p": {"electrons_per_atom": 4.0, "centre_eV": -3.14, "lower_mark_eV": -5.5, "upper_mark_eV": -0.5}}, "states_at_the_fermi_level_per_eV_per_atom": 0.38, "mean_states_per_eV_per_atom_in_ranges_from_the_fermi_level": {"−1.5 to 0 eV": 0.57, "−0.3 to 0 eV": 0.41, "0 to 0.3 eV": 0.38, "0 to 1.5 eV": 0.32}, "shares_at_the_fermi_level_percent": {"Sb 5p": 48, "Pt 5d": 24, "Ca 3d": 18, "Sb 5s": 2, "the rest": 8}, "states_at_the_fermi_level_per_eV_per_atom_of_its_element": {"Ca 3d": 0.21, "Pt 5d": 0.28, "Sb 5s": 0.024, "Sb 5p": 0.55}}, "structure": {"cell": {"a": 4.507, "c": 4.109}, "sites": [["Ca", "1a", 0, 0, 0], ["Pt", "1d", "1/3", "2/3", 0.5], ["Sb", "1f", "2/3", "1/3", 0.5]], "relaxed_in": "r²SCAN", "starting_structure": "a calculated one from the Alexandria database"}, "ground_state": {"method": "r²SCAN", "program": "our DFT code", "energy_above_hull_meV_per_atom": 51, "magnetic_order": "none"}, "notes_on_the_results": {"notes": ["Within 1.5 eV of the Fermi level the density of states, per eV and atom and averaged over about 0.1 eV, is highest (0.75) at −1.45 eV. Within 1.5 eV of the Fermi level it is lowest (0.22) at +1.45 eV.", "The remaining notes are on the crystal's structure and ground state.", "The crystal lies 51 meV per atom above another structure of this formula, one from the Materials Project in space group Pnma."]}, "run_times": {"this_property": ["Our DFT code, r²SCAN single point with density of states, 2 runs (3 atoms, 9×9×9 k-mesh, 4,624-point k-mesh for the density of states): 32 to 40 s each on 4 vCPUs (Intel Xeon).", "Of these, the runs added for the analysis of the shells (methods run: r²SCAN) used 2.1 vCPU-minutes.", "Of these, the runs added for the analysis of the Fermi level (methods run: r²SCAN) used 2.7 vCPU-minutes.", "A calculation may also rest on runs that weren't added for it."]}}